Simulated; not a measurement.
{"material": "amorphous SiO₂/largely crystalline HfO₂ with an oxide layer of In, at 10.9×10¹⁴ cations/cm²", "family": "thinner and thicker dipole layers between amorphous silica and largely crystalline hafnia", "design": {"dopant": "In", "codopant": null, "share": 50, "cations": 12}, "added_cations_1e14_per_cm2": {"In": 10.88}, "method": "Learned potentials made this structure. NEP89 quenched the two films, and PET-MAD relaxed them, and then, with every mass set to 25 u, melted the middle of the stack at 5000 K, held it at 3200 K for 4.5 ps, cooled it to 1400 K in 9 ps and then to 100 K, and relaxed it. r²SCAN at 500 eV (PAW, Γ point, dipole correction) then relaxed it for up to 12 steps, towards 0.12 eV/Å. Atoms tagged 0 stayed where the potentials put them, and those tagged 2 moved as one body. The undoped stacks' and crystalline oxides' values were calculated beforehand in the DFT code, with the same PAW files. A threshold shift is the vacuum step of a blank, which is the same stack with a layer of HfO₂, less this stack's. The blank's layer has as many cations as this one. What HSE06 adds to the blank is taken from a blank with eight. No cell was tested for whether bonds still join the silica to the hafnia.", "check_against_measurements": "At this dose the method failed its check. With La, Al and Y, mean shifts from the blank were 0.37 V off, where predicting no shift gives 0.29, though the three came out in the measured order. From the stack with no layer, which wasn't the check's zero, they were 0.20 V off. The measured values were interpolated or scaled from other doses, and the other elements and quantities are unchecked at this one. No measured shift was compared for In.", "limits": "There is no silicon channel, gate metal or fixed charge, and the layer was put at the interface by hand. The potentials have no explicit long-range electrostatics. PET-MAD's energies favour large dipoles more than r²SCAN's do, so it probably exaggerates differences between layers. The slab's free faces can set its gap. The melt's height is fixed by an assumed volume for each oxide, which the added thickness mostly repeats.", "note": "This is one small glass. Its step scatters from glass to glass by 0.6 to 1.2 V, depending on the layer, so only the mean of many is a prediction. A state's shares are as the DFT code divides it among the atoms, and another division would give other shares.", "zero_of_the_shifts": "The blank only adds HfO₂ to HfO₂, which should shift nothing, yet its vacuum step lies 0.41 ± 0.05 V from that of the stack with no layer, for an unknown cause. So the zero of these shifts is unsure by about that much, and those from the blank were mostly more negative than the measured ones. This layer's mean shift is negative from the blank and positive from the stack with no layer, so the calculation doesn't show which way it moves a threshold.", "threshold_shift_of_all_cells_V": {"mean": -0.212, "standard_error": 0.07, "cells": 126, "mean_from_the_stack_with_no_layer": 0.197}, "r2SCAN": {"vacuum_step_hafnia_less_silica_eV": -1.357, "slab_gap_eV": 2.342, "highest_filled_state_shares": {"O": 0.95, "Si": 0.0, "Hf": 0.01, "In": 0.04}, "lowest_empty_state_shares": {"O": 0.56, "Si": 0.02, "Hf": 0.04, "In": 0.38}, "threshold_shift_V": -0.521, "largest_force_left_eV_per_angstrom": 0.577, "dopants": {"In": {"effective_coordination_number": 4.79, "oxygen_bond_angstrom": 2.123, "share_of_its_oxygens_on_Si": 0.3, "share_of_its_oxygens_on_Hf": 0.65}}, "Si_O_Si_bridges": 43, "oxygens_on_one_Si": 10, "O_O_bonds": 0}, "structure_from_the_learned_potentials": {"cell_angstrom": [10.5, 10.5, 30.0], "elements": "O O O O O O Si O O O O Si O Si O O O O O O Si Si O O O Si O O Si Si O O Si O O O Si Si O O O Si O Si O Si O O O O O Si Si Si O O Si Si O Si O Si O Si O O O Si O O O Si O O O Hf O O O Hf Hf Hf O O O Hf Hf O O O O O O O O O O O Hf O O Hf O Hf O Hf O O Hf Hf O O Hf O O Hf Hf Hf O O O O O Hf Hf Hf O O O O O O Hf O O O Hf Hf O O Hf Hf O O In O In In O In In O O O In In O In O O O O O O O In O O In O In O O In", "tags": "100011010110110101000100011010111101001101001011100110001101101100100010121122221211212212122221111112212112212121122112222121111212211211122212111111111111111111111111111111", "positions_angstrom": [[0.499, 2.742, 12.248], [0.661, 9.747, 8.294], [6.392, 0.08, 6.029], [7.056, 6.276, 7.919], [7.816, 3.057, 12.14], [6.826, 4.285, 9.906], [3.548, 4.322, 8.541], [1.214, 0.366, 13.025], [1.014, 5.761, 5.671], [6.394, 9.589, 15.902], [5.553, 7.376, 10.064], [2.032, 4.522, 5.97], [2.991, 7.538, 10.624], [6.334, 8.845, 10.0], [0.21, 8.219, 6.176], [8.484, 2.209, 9.614], [8.786, 9.761, 7.019], [0.37, 7.104, 10.678], [6.623, 9.384, 8.444], [3.448, 2.837, 9.188], [7.683, 5.137, 8.85], [5.271, 9.868, 12.528], [4.848, 4.446, 7.572], [6.923, 8.059, 6.094], [3.56, 4.6, 5.318], [10.28, 6.031, 9.641], [3.832, 5.344, 9.726], [0.083, 6.417, 8.083], [1.505, 10.414, 9.496], [8.781, 2.547, 8.044], [7.716, 8.728, 10.853], [2.273, 4.629, 12.047], [2.192, 9.55, 13.43], [6.306, 8.75, 13.05], [0.452, 0.403, 5.916], [2.972, 1.714, 11.779], [10.4, 6.648, 6.472], [6.131, 1.59, 6.597], [0.348, 4.612, 10.266], [8.559, 10.202, 12.95], [1.228, 3.154, 5.521], [0.695, 4.306, 11.829], [7.602, 1.926, 7.156], [0.953, 1.858, 6.482], [1.421, 9.455, 10.752], [5.069, 4.354, 5.965], [8.693, 5.98, 9.817], [5.341, 9.822, 10.885], [4.392, 6.078, 12.215], [2.431, 1.623, 7.092], [10.278, 2.245, 7.536], [1.422, 1.497, 11.771], [7.316, 2.853, 10.595], [3.51, 1.493, 8.284], [5.62, 2.829, 5.645], [5.017, 1.381, 7.75], [7.887, 8.79, 12.521], [3.426, 5.098, 13.114], [8.871, 6.285, 5.986], [4.274, 6.583, 10.664], [0.892, 1.227, 10.238], [7.275, 6.494, 6.327], [8.72, 7.561, 13.113], [1.586, 7.953, 11.249], [2.263, 4.556, 7.582], [8.531, 4.134, 7.912], [5.967, 2.002, 10.588], [10.399, 9.663, 6.849], [6.222, 5.468, 5.572], [3.064, 0.186, 9.093], [3.733, 9.636, 13.005], [7.186, 9.444, 6.908], [6.571, 5.8, 14.469], [4.07, 10.298, 24.669], [7.043, 4.245, 17.234], [9.267, 8.046, 20.57], [9.306, 2.651, 22.668], [7.566, 7.858, 24.624], [7.572, 10.3, 24.672], [5.818, 3.899, 24.252], [5.834, 2.841, 20.626], [7.569, 1.24, 23.147], [2.435, 9.398, 18.812], [7.625, 1.514, 21.015], [4.068, 2.605, 24.619], [0.592, 0.168, 19.222], [4.072, 6.485, 23.146], [9.319, 0.121, 22.858], [0.561, 9.217, 20.6], [4.067, 5.048, 24.677], [2.315, 1.469, 19.023], [2.312, 2.645, 22.667], [0.573, 5.045, 24.682], [9.314, 7.899, 22.666], [5.821, 0.122, 22.855], [7.469, 3.968, 20.245], [9.504, 3.849, 18.477], [9.31, 1.851, 15.109], [2.264, 2.872, 20.551], [7.547, 6.746, 20.947], [0.694, 1.465, 20.99], [5.822, 9.15, 24.244], [5.815, 2.648, 22.664], [2.127, 8.699, 16.869], [7.568, 5.05, 24.681], [7.624, 0.297, 19.287], [5.641, 6.654, 18.85], [0.563, 2.603, 24.622], [9.316, 3.9, 24.256], [5.793, 7.975, 20.526], [5.821, 5.369, 22.862], [4.382, 3.838, 13.586], [7.569, 6.488, 23.152], [5.802, 1.401, 19.243], [9.407, 6.652, 18.991], [2.323, 9.147, 24.245], [0.573, 6.482, 23.149], [8.571, 3.098, 16.746], [5.823, 9.378, 18.696], [2.328, 7.894, 22.66], [7.562, 2.607, 24.625], [4.076, 7.856, 24.617], [9.321, 5.373, 22.87], [5.828, 8.174, 17.039], [4.069, 1.236, 23.144], [2.353, 8.009, 20.534], [0.579, 6.77, 21.041], [9.222, 9.339, 18.768], [3.975, 1.491, 21.017], [0.578, 7.853, 24.616], [4.09, 0.942, 17.178], [2.321, 5.367, 22.859], [9.32, 9.152, 24.25], [7.52, 9.247, 20.671], [4.128, 9.258, 20.675], [0.571, 10.294, 24.675], [9.311, 2.901, 20.472], [4.082, 0.259, 19.308], [2.115, 4.047, 18.725], [2.317, 0.119, 22.856], [0.568, 1.235, 23.149], [2.319, 3.899, 24.252], [4.208, 4.298, 16.975], [5.822, 7.898, 22.66], [7.556, 5.557, 18.785], [7.553, 7.123, 17.092], [0.567, 5.4, 19.245], [0.887, 4.653, 14.902], [2.654, 5.595, 14.448], [5.972, 1.006, 16.318], [9.379, 7.915, 17.219], [4.217, 3.934, 20.235], [3.902, 7.883, 16.668], [0.508, 3.975, 20.798], [4.787, 2.409, 12.145], [3.872, 5.451, 18.772], [10.373, 5.088, 13.003], [7.852, 1.506, 13.547], [9.429, 1.32, 19.242], [0.743, 10.414, 17.15], [1.999, 9.693, 15.038], [1.596, 8.146, 12.867], [4.046, 6.761, 21.016], [1.537, 2.757, 15.672], [2.227, 6.773, 18.896], [8.454, 5.685, 13.826], [7.706, 1.32, 17.456], [9.449, 4.72, 15.581], [2.894, 2.702, 17.219], [0.677, 7.43, 16.53], [5.657, 4.37, 15.492], [5.705, 0.816, 13.189], [6.77, 2.56, 15.182], [0.6, 0.901, 15.274]]}, "structure_after_r2SCAN": {"cell_angstrom": [10.5, 10.5, 30.0], "elements": "O O O O O O Si O O O O Si O Si O O O O O O Si Si O O O Si O O Si Si O O Si O O O Si Si O O O Si O Si O Si O O O O O Si Si Si O O Si Si O Si O Si O Si O O O Si O O O Si O O O Hf O O O Hf Hf Hf O O O Hf Hf O O O O O O O O O O O Hf O O Hf O Hf O Hf O O Hf Hf O O Hf O O Hf Hf Hf O O O O O Hf Hf Hf O O O O O O Hf O O O Hf Hf O O Hf Hf O O In O In In O In In O O O In In O In O O O O O O O In O O In O In O O In", "tags": "100011010110110101000100011010111101001101001011100110001101101100100010121122221211212212122221111112212112212121122112222121111212211211122212111111111111111111111111111111", "positions_angstrom": [[0.492, 2.708, 12.216], [0.661, 9.747, 8.294], [6.392, 0.08, 6.029], [7.056, 6.276, 7.919], [7.97, 3.271, 12.044], [6.764, 4.276, 9.84], [3.548, 4.322, 8.541], [1.261, 0.298, 12.937], [1.014, 5.761, 5.671], [6.267, 9.518, 15.369], [5.563, 7.382, 10.052], [2.032, 4.522, 5.97], [2.976, 7.564, 10.462], [6.372, 8.826, 9.964], [0.21, 8.219, 6.176], [8.512, 2.228, 9.613], [8.786, 9.761, 7.019], [0.369, 7.068, 10.639], [6.623, 9.384, 8.444], [3.448, 2.837, 9.188], [7.683, 5.137, 8.85], [5.324, 9.849, 12.428], [4.848, 4.446, 7.572], [6.923, 8.059, 6.094], [3.56, 4.6, 5.318], [10.282, 5.983, 9.619], [3.85, 5.333, 9.722], [0.083, 6.417, 8.083], [1.506, 10.41, 9.48], [8.781, 2.547, 8.044], [7.79, 8.674, 10.741], [2.272, 4.58, 11.966], [2.274, 9.476, 13.304], [6.376, 8.728, 12.88], [0.452, 0.403, 5.916], [2.978, 1.681, 11.741], [10.4, 6.648, 6.472], [6.131, 1.59, 6.597], [0.363, 4.56, 10.2], [8.596, 10.243, 12.754], [1.228, 3.154, 5.521], [0.69, 4.273, 11.776], [7.602, 1.926, 7.156], [0.953, 1.858, 6.482], [1.389, 9.442, 10.729], [5.069, 4.354, 5.965], [8.697, 5.925, 9.843], [5.424, 9.872, 10.799], [4.316, 6.14, 12.172], [2.431, 1.623, 7.092], [10.278, 2.245, 7.536], [1.427, 1.484, 11.721], [7.369, 2.926, 10.568], [3.51, 1.493, 8.284], [5.62, 2.829, 5.645], [5.017, 1.381, 7.75], [7.963, 8.793, 12.396], [3.378, 5.116, 13.043], [8.871, 6.285, 5.986], [4.26, 6.611, 10.615], [0.894, 1.232, 10.195], [7.275, 6.494, 6.327], [8.793, 7.606, 13.078], [1.59, 7.928, 11.159], [2.263, 4.556, 7.582], [8.531, 4.134, 7.912], [6.102, 1.972, 10.693], [10.399, 9.663, 6.849], [6.222, 5.468, 5.572], [3.064, 0.186, 9.093], [3.782, 9.548, 12.808], [7.186, 9.444, 6.908], [6.509, 5.948, 14.24], [4.022, 10.251, 24.056], [6.994, 4.083, 16.988], [9.199, 8.081, 19.995], [9.258, 2.604, 22.055], [7.518, 7.81, 24.011], [7.524, 10.253, 24.059], [5.769, 3.852, 23.639], [5.834, 2.861, 20.031], [7.521, 1.193, 22.534], [2.346, 9.422, 18.174], [7.665, 1.47, 20.38], [4.019, 2.558, 24.006], [0.485, 0.133, 18.62], [4.024, 6.438, 22.533], [9.271, 0.074, 22.245], [0.535, 9.231, 20.029], [4.018, 5.001, 24.064], [2.19, 1.467, 18.386], [2.264, 2.598, 22.054], [0.524, 4.998, 24.068], [9.266, 7.852, 22.053], [5.773, 0.075, 22.242], [7.464, 3.969, 19.8], [9.457, 4.037, 18.074], [9.338, 1.746, 14.886], [2.214, 2.844, 19.957], [7.543, 6.724, 20.334], [0.53, 1.43, 20.353], [5.774, 9.103, 23.631], [5.767, 2.601, 22.051], [2.14, 8.221, 16.482], [7.519, 5.002, 24.068], [7.535, 0.276, 18.678], [5.689, 6.649, 18.303], [0.514, 2.556, 24.009], [9.268, 3.852, 23.643], [5.764, 8.0, 19.909], [5.773, 5.322, 22.249], [4.361, 3.866, 13.493], [7.521, 6.441, 22.539], [5.73, 1.383, 18.729], [9.462, 6.8, 18.414], [2.275, 9.1, 23.631], [0.525, 6.435, 22.536], [8.551, 2.93, 16.447], [5.788, 9.343, 18.104], [2.28, 7.847, 22.047], [7.514, 2.559, 24.011], [4.028, 7.808, 24.004], [9.272, 5.325, 22.256], [5.875, 8.049, 16.451], [4.021, 1.189, 22.531], [2.303, 8.046, 19.949], [0.578, 6.757, 20.448], [9.141, 9.425, 18.339], [3.839, 1.419, 20.4], [0.529, 7.806, 24.003], [4.066, 1.036, 16.625], [2.272, 5.32, 22.246], [9.272, 9.104, 23.636], [7.41, 9.232, 20.136], [4.064, 9.229, 20.043], [0.522, 10.247, 24.062], [9.314, 2.884, 19.894], [4.02, 0.265, 18.671], [2.1, 4.114, 18.237], [2.269, 0.072, 22.242], [0.52, 1.188, 22.536], [2.27, 3.851, 23.639], [4.22, 4.355, 16.607], [5.774, 7.85, 22.047], [7.652, 5.579, 18.286], [7.659, 7.172, 16.563], [0.53, 5.434, 18.712], [0.748, 4.959, 14.893], [2.608, 5.631, 14.351], [5.841, 0.959, 15.579], [9.451, 8.069, 16.597], [4.169, 3.888, 19.738], [3.943, 7.628, 16.189], [0.497, 3.957, 20.28], [4.766, 2.427, 12.084], [3.884, 5.496, 18.361], [10.376, 5.135, 12.873], [8.002, 1.597, 13.284], [9.404, 1.505, 18.354], [0.366, 9.92, 16.574], [2.178, 9.602, 14.902], [1.646, 8.073, 12.779], [3.959, 6.707, 20.368], [1.392, 2.776, 15.345], [2.182, 6.867, 18.233], [8.385, 5.648, 13.574], [7.488, 1.145, 16.865], [9.261, 4.58, 15.286], [2.898, 2.797, 16.701], [0.616, 7.014, 15.9], [5.748, 4.416, 15.247], [5.664, 0.797, 13.161], [6.858, 2.647, 14.794], [0.624, 0.822, 15.01]]}, "run_times": ["melt and quench of 2 cells with the learned potential PET-MAD, 64 runs (174 atoms): 3,226 to 5,689 s each on 4 vCPUs (AMD EPYC, Intel Xeon).", "r²SCAN relaxation, 127 runs (174 atoms): 132 to 1,174 s each on 16 vCPUs (AMD EPYC, Intel Xeon).", "HSE06 single point, 4 runs (174 atoms): 539 to 1,012 s each on 16 vCPUs (AMD EPYC, Intel Xeon)."]}